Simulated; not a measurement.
{"formula": "LiAg5Br6", "space_group": "P3m1", "property": "electric field gradients and quadrupole couplings", "method": {"name": "r²SCAN+rVV10", "program": "dft", "known_error": "In our tests on 74 crystals, 83 quadrupole couplings of various elements lay typically 10% from the measured ones, and within 25% four times in five, though small ones can be far off."}, "notes": ["The gradients are for atoms at rest. Vzz is the tensor's principal value of largest size. A coupling is the size of eQVzz/h, for the isotope's tabulated quadrupole moment Q (Stone, IAEA, INDC(NDS)-0833, 2021). A site's number counts its element's sites in the structure's order.", "The remaining notes are on the crystal's structure and ground state.", "r²SCAN+rVV10 puts Cu's and Ag's filled d levels too high, so such a compound's gap is typically 1 to 2 eV too narrow, and can close."], "values": {"sites": {"Li": {"Vzz_1e21_V_per_m2": 0.056, "asymmetry": 0.0, "isotope": "7Li", "quadrupole_coupling_size_MHz": 0.054, "highest_NQR_line_MHz": 0.027}, "Ag1": {"Vzz_1e21_V_per_m2": 0.017, "asymmetry": 0.0}, "Ag2": {"Vzz_1e21_V_per_m2": 2.92, "asymmetry": 0.0}, "Ag3": {"Vzz_1e21_V_per_m2": 0.016, "asymmetry": 0.0}, "Ag4": {"Vzz_1e21_V_per_m2": -0.053, "asymmetry": 0.0}, "Ag5": {"Vzz_1e21_V_per_m2": 0.135, "asymmetry": 0.0}, "Br1": {"Vzz_1e21_V_per_m2": -9.41, "asymmetry": 0.0, "Vzz_axis": "along c (towards a neighbouring Li)", "isotope": "79Br", "quadrupole_coupling_size_MHz": 70.3, "highest_NQR_line_MHz": 35.1}, "Br2": {"Vzz_1e21_V_per_m2": 6.49, "asymmetry": 0.0, "Vzz_axis": "along c (towards a neighbouring Ag)", "isotope": "79Br", "quadrupole_coupling_size_MHz": 48.4, "highest_NQR_line_MHz": 24.2}, "Br3": {"Vzz_1e21_V_per_m2": 7.2, "asymmetry": 0.0, "Vzz_axis": "along c (towards a neighbouring Ag)", "isotope": "79Br", "quadrupole_coupling_size_MHz": 53.8, "highest_NQR_line_MHz": 26.9}, "Br4": {"Vzz_1e21_V_per_m2": 6.39, "asymmetry": 0.0, "Vzz_axis": "along c (towards a neighbouring Ag)", "isotope": "79Br", "quadrupole_coupling_size_MHz": 47.7, "highest_NQR_line_MHz": 23.9}, "Br5": {"Vzz_1e21_V_per_m2": 4.97, "asymmetry": 0.0, "Vzz_axis": "along c (towards a neighbouring Ag)", "isotope": "79Br", "quadrupole_coupling_size_MHz": 37.1, "highest_NQR_line_MHz": 18.5}, "Br6": {"Vzz_1e21_V_per_m2": 6.3, "asymmetry": 0.0, "Vzz_axis": "along c (towards a neighbouring Ag)", "isotope": "79Br", "quadrupole_coupling_size_MHz": 47.0, "highest_NQR_line_MHz": 23.5}}}, "structure": {"cell": {"a": 4.354, "c": 19.787}, "sites": [["Li", "1a", 0, 0, 0], ["Ag", "1a", 0, 0, 0.3428], ["Ag", "1b", "1/3", "2/3", 0.1064], ["Ag", "1b", "1/3", "2/3", 0.4291], ["Ag", "1b", "1/3", "2/3", 0.765], ["Ag", "1c", "2/3", "1/3", 0.6787], ["Br", "1a", 0, 0, 0.1422], ["Br", "1a", 0, 0, 0.4827], ["Br", "1b", "1/3", "2/3", 0.2892], ["Br", "1b", "1/3", "2/3", 0.6253], ["Br", "1b", "1/3", "2/3", 0.9684], ["Br", "1c", "2/3", "1/3", 0.8187]], "relaxed_in": "r²SCAN+rVV10", "starting_structure": "a calculated one, made by putting other elements into a structure from the Materials Project or the Crystallography Open Database and relaxing it with the learned potential PET-OMat"}, "ground_state": {"method": "r²SCAN+rVV10", "program": "dft", "energy_above_hull_meV_per_atom": 79, "magnetic_order": "none"}, "notes_on_the_results": {"notes": ["By Löwdin's projections, Br1's p orbital along the axis of Vzz holds 1.90 electrons, and the two across it 1.83 each on average; Br2's p orbital along the axis of Vzz holds 1.80 electrons, and the two across it 1.85 each on average; Br3's p orbital along the axis of Vzz holds 1.80 electrons, and the two across it 1.85 each on average. These counts move charge from anions to cations, so they compare only between sites with like neighbours, and to about 0.03 electron. In our tests an imbalance of under 0.2 electron followed the gradient poorly.", "The remaining notes are on the crystal's structure and ground state.", "Started from a learned potential's guess instead, DFT relaxes the crystal into another form, with space group P3m1 and 28.81 Å³ per atom, which is 11 meV per atom lower, and which the energy above the hull doesn't count."]}, "run_times": {"this_property": ["r²SCAN+rVV10 single point with electric field gradients (12 atoms, 144 k-points): 29 s on 4 vCPUs (Intel Xeon).", "r²SCAN+rVV10 single point (12 atoms, 144 k-points): 45 s on 4 vCPUs (Intel Xeon).", "Together these used 4.9 vCPU-minutes."]}}